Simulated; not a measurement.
{"formula": "Au5Sb", "space_group": "P4/mmm", "property": "plasma frequency and Fermi velocity", "method": {"name": "r²SCAN", "program": "The DFT code and BoltzTraP2 26.3.1", "known_error": "In our tests on 28 metals, its plasma frequencies missed the measured ones by 13% in the median and were mostly too high, most of all in the magnets Fe and FeSn, at 1.7 and 2.6 times the measured."}, "notes": ["BoltzTraP2 interpolated the bands from 420 irreducible k-points. The sums over the Fermi surface are at 300 K, without spin–orbit coupling. The plasma frequency is Drude's, unscreened. All electrons are taken to have one mean free path λ, which isn't calculated. Correlations that make electrons heavier are left out."], "values": {"plasma_frequency_eV": 5.88, "rms_fermi_velocity_1e5_m_per_s": 10.1, "resistivity_times_mean_free_path_1e-16_ohm_m2": 14.9, "lowest_plasma_frequency_eV": 5.69, "highest_plasma_frequency_eV": 6.24, "resistivity_times_mean_free_path_along_best_axis_1e-16_ohm_m2": 13.6, "resistivity_times_mean_free_path_along_worst_axis_1e-16_ohm_m2": 15.6}, "structure": {"cell": {"a": 3.637, "c": 8.617}, "sites": [["Au", "1a", 0, 0, 0], ["Au", "2g", 0, 0, 0.3254], ["Au", "2h", 0.5, 0.5, 0.1624], ["Sb", "1d", 0.5, 0.5, 0.5]], "relaxed_in": "r²SCAN", "starting_structure": "a calculated one from the Alexandria database"}, "ground_state": {"method": "r²SCAN", "program": "dft", "energy_above_hull_meV_per_atom": 85, "magnetic_order": "none"}, "notes_on_the_results": {"notes": ["The plasma frequency is 5.69 eV in the ab plane and 6.24 along c, with a root mean square of 5.88. On their own k-mesh, these sums have 0.25 states per eV and atom at the Fermi level.", "The resistivity times λ is 15.6 × 10⁻¹⁶ Ω m² in the ab plane and 13.6 along c, with a harmonic mean of 14.9."]}, "run_times": {"this_property": ["r²SCAN single point with band energies, 2 runs (6 atoms, 384 k-points): 19 s (bands at 180 k-points) and 21 s (bands at 75 k-points) on 4 vCPUs (Intel Xeon).", "r²SCAN single point with band energies, 3 runs (6 atoms, 384 k-points): from 6 s to 8 s (both of those: bands at 320 k-points) on 16 vCPUs, summing to 22 s.", "BoltzTraP2, band interpolation and Boltzmann transport, 3 runs (6 atoms, 4 bands): from 8 s (420 irreducible k-points) to 12 s (75 irreducible k-points) on 4 vCPUs (AMD EPYC), summing to 29 s.", "Together these used 10 vCPU-minutes."]}}